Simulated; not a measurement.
{"formula": "BaMoO4", "space_group": "C2/m", "property": "surface energy and band edges", "of": {"face": "(1 3 0)", "termination": "half a plane of O, with half a plane of O at 0.28 Å and O at 0.59 Å beneath it as cut"}, "method": {"name": "r²SCAN on a slab", "program": "dft"}, "notes": ["The cut isn't flat, but goes round some atoms.", "The slab is bare and stoichiometric. A learned potential (PET-OMat) chose its cut and starting positions, from which r²SCAN relaxed it, with its middle held.", "The remaining notes are on the crystal's structure and ground state.", "In a wide-gap oxide of Ti, V, Nb, Ta, Mo or W, the gap in r²SCAN is typically 0 to 15% below the measured edge of absorption, by our tests."], "caution": "Some of these results are doubtful; see the notes after them.", "structure": {"cell": {"a": 10.31, "b": 11.833, "c": 7.429, "beta": 83.18}, "sites": [["Ba", "4g", 0, 0.1971, 0], ["Ba", "4i", 0.3182, 0, 0.3434], ["Mo", "4h", 0, 0.207, 0.5], ["Mo", "4i", 0.2991, 0, 0.8743], ["O", "4i", 0.1309, 0, -0.1541], ["O", "4i", 0.4007, 0, 0.6667], ["O", "8j", 0.1023, 0.1259, 0.3418], ["O", "8j", 0.0912, 0.2875, 0.6417], ["O", "8j", 0.1686, 0.3797, -0.0029]], "relaxed_in": "r²SCAN", "starting_structure": "a guess, made by putting other elements into another crystal's structure, and relaxing or resizing it with learned potentials", "slab": {"atoms": 120, "thickness_A": 18.4, "surface_cell": {"a": 7.43, "b": 16.56, "gamma": 96.4}}}, "values": {"surface_energy_J_per_m2": null, "ionisation_energy_eV": null, "electron_affinity_eV": null}, "ground_state": {"method": "r²SCAN", "program": "dft", "energy_above_hull_meV_per_atom": 65, "magnetic_order": "none"}, "notes_on_the_results": {"notes": ["More than 3.5 Å below the face, neighbouring atoms move 0.5 Å against each other as the slab relaxes, so it may no longer be a piece of this crystal. So its figures are unreliable, and none is given as a value.", "The cut breaks 9.8 Ba–O (2.68 to 2.86 Å) bonds per nm², besides 1.6 Ba–O (3.54 Å) contacts, for the two new faces together.", "The remaining notes are on the crystal's structure and ground state.", "The crystal's relaxation moved far from the starting structure.", "The crystal lies 65 meV per atom above another structure of this formula, a measured one (COD 2300459) in space group I4_1/a."], "on_the_method": {"known_error": "None applies, since it gives no value."}}, "run_times": {"this_property": ["The learned potential PET-OMat, first guess at the structure, which DFT may not use (24 atoms): 14 s on 4 vCPUs (AMD EPYC).", "The learned potential PET-OMat, screening and relaxations of candidate slabs, 4 runs (at most 128 atoms): from 2.7 min (1 face) to 13 min (13 faces) on 16 vCPUs, summing to 29 min.", "r²SCAN relaxation in a fixed cell, 8 runs (cell with vacuum): from 22 s (48 atoms, 6 k-points, 5 steps) to 3.1 min (72 atoms, 9 k-points, 12 steps) on 16 vCPUs, summing to 8.8 min.", "r²SCAN single point, 11 runs (cell with vacuum): from 12 s (48 atoms, 6 k-points) to 2.1 min (120 atoms, 6 k-points) on 16 vCPUs, summing to 8.1 min.", "r²SCAN single point, 4 runs: from 22 s (24 atoms, 36 k-points) to 43 s (48 atoms, 4 k-points, cell with vacuum) on 4 vCPUs (Intel Xeon), summing to 2.2 min.", "r²SCAN single point with band energies, 4 runs (cell with vacuum): from 52 s (72 atoms, 9 k-points, bands at 13 k-points) to 4.5 min (120 atoms, 6 k-points, bands at 17 k-points) on 16 vCPUs, summing to 9.3 min.", "r²SCAN single point with band energies, 2 runs (24 atoms, bands at 1 k-point): 14 s (18 k-points) and 16 s (16 k-points) on 4 vCPUs (Intel Xeon).", "HSE06 single point, 4 runs: from 23 s (24 atoms, 18 k-points) to 2.1 min (48 atoms, 4 k-points, cell with vacuum) on 16 vCPUs, summing to 4.8 min.", "Together these used 16 vCPU-hours.", "These runs were for 4 cuts of its faces together."]}}